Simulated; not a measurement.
{"formula": "La2Y2Rh3", "space_group": "I2_13", "property": "electron–phonon coupling and superconductivity", "method": {"name": "Harmonic phonons and their coupling to the electrons by linear response in r²SCAN, without spin–orbit coupling, and then the isotropic Eliashberg equations, with an assumed μ* of 0.13, the conventional value (arXiv:cond-mat/9604124), which we take at the phonons' root mean square energy", "program": "dft", "known_error": "In our tests on 39 superconductors it gave 0.3 to 5.5 times the measured transition temperature, and typically 1.3 times, on 20 its λ was typically 1.5 times the value inferred from experiment, and a few metals that hardly superconduct, or don't, got transitions of up to 12 K."}, "notes": ["The mesh of phonons stands for a supercell 15 Å wide. The electrons' smearing of 0.4 eV, with which the phonons were calculated, can hide a weak charge-density wave. For the sums over the Fermi surface, the phonons and their coupling were interpolated onto a much denser mesh.", "Our own script gets the gap at 0 K, which is Δ and not 2Δ, from the isotropic transition by Mitrović's fit, the coherence length from that gap, and the penetration depth from λ and the plasma energy, as means over directions for a crystal without defects."], "caution": "Some of these results are doubtful; see the notes after them.", "structure": {"cell": {"a": 8.796}, "sites": [["La", "8a", 0.0572, 0.0572, 0.0572], ["Y", "8a", 0.303, 0.303, 0.303], ["Rh", "12b", 0.419, 0, 0.25]], "relaxed_in": "r²SCAN", "starting_structure": "a calculated one from the Alexandria database"}, "values": {"electron_phonon_coupling_lambda": 0.63, "lambda_by_the_element_that_moves": {"La": 0.22, "Y": 0.1, "Rh": 0.31}, "three_lowest_branches_share_of_lambda_percent": 28, "most_strongly_coupled_share_of_the_zone_that_gives_half_of_lambda_percent": 45, "superconducting_temperature_K": 1.3, "superconducting_temperature_at_other_mu_star_K": {"0.10": 1.8, "0.16": 0.83}, "superconducting_temperature_anisotropic_K": 1.3, "superconducting_temperature_by_mcmillans_formula_K": 1.5, "superconducting_temperature_by_allen_and_dynes_formula_K": 1.5, "superconducting_gap_meV": 0.19, "gap_spread_percent": 20, "london_penetration_depth_nm": 100, "coherence_length_nm": 210, "sommerfeld_coefficient_with_phonon_enhancement_mJ_per_K2_per_mol_of_formula_units": 15, "states_of_both_spins_at_fermi_level_per_eV_per_atom": 0.57, "plasma_energy_eV": 2.4, "root_mean_square_fermi_speed_1e6_m_per_s": 0.31, "coupling_weighted_logarithmic_mean_phonon_energy_meV": 6.6, "coupling_weighted_root_mean_square_phonon_energy_meV": 9.1, "lambda_times_mean_square_phonon_energy_meV2": 52, "phonon_energy_below_which_half_of_lambda_lies_meV": 6.2, "highest_phonon_energy_meV": 22}, "ground_state": {"method": "r²SCAN", "program": "dft", "energy_above_hull_meV_per_atom": 10, "magnetic_order": "none"}, "notes_on_the_results": {"notes": ["The anisotropic transition temperature is from equations that let the gap vary over the Fermi surface, and follow the density of states away from the Fermi level. At a quarter of that temperature, the middle 90% of the states at the Fermi level have gaps of 0.17 to 0.21 meV, a spread of 20% of their mean.", "With an eighth of the points on the mesh for the Fermi surface, λ comes out within 1%, and the transition within 0.1 K. The full mesh's density of states is within 3% of the converged one. The phonons' own mesh wasn't refined.", "The Fermi level lies on a narrow peak, where the density of states is 26% above its mean over about 0.2 eV either way. The smeared phonons don't feel that peak, and scattering would wash it out, so λ may be too high."]}, "run_times": {"this_property": ["r²SCAN single point, 2 runs (14 atoms): 11 s (3×3×3 k-mesh) and 40 s (256 k-points) on 4 vCPUs (Intel Xeon).", "r²SCAN relaxation (14 atoms, 5×5×5 k-mesh, 2 steps): 9 s on 4 vCPUs (AMD EPYC 9R45).", "r²SCAN DFPT electron–phonon coupling with its ground state, Boltzmann resistivity and Eliashberg equations (14 atoms, 4×4×4 k-mesh, 2×2×2 q-mesh, 12×12×12 fine k- and q-mesh): 18 min on 60 vCPUs (Intel Xeon).", "Together these used 18 vCPU-hours."]}}